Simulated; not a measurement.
{"reaction": "InMe2(dmp) + HF → InMe2F + NMe2Pr", "what": "Exchange of dmp in (3-dimethylaminopropyl)dimethylindium (DADI) with HF, in the gas", "ligands": {"Me": "methyl", "dmp": "3-dimethylaminopropyl"}, "about": "Each species is calculated as one uncharged molecule in vacuum, in its lowest form found, whatever its form in a real solid, liquid or vapour. Molecules are chosen to fill series, and some have never been made.", "series": ["Exchange of X in InMe2X with HF, in the gas", "Exchange of dmp in InMe2(dmp) with a co-reactant, in the gas"], "method": {"program": "The DFT code, in Gaussian basis sets, with all electrons and scalar relativity (X2C).", "structures": "Shapes, conformers and spins were searched with the learned potential OrbMol-v2. The lowest few of each spin were then relaxed in PBE0-D3(BJ), which also gave the harmonic vibrations. That used x2c-TZVPPall on C and H, and the energies' basis on other atoms.", "energies": "Single points on those structures, each with a search for lower electronic states, in x2c-TZVPPall (quadruple zeta from K on) with added diffuse functions, and with no counterpoise correction. Open shells are unrestricted, and so is a singlet where that lowers it. Each species has the spin that is lowest in ωB97M-V, which is the main method. ωB97M(2) is a double hybrid.", "CCSD(T)": "On restricted Hartree–Fock orbitals, in x2c-TZVPPall, plus MP2's change on going to x2c-QZVPPall with added diffuse functions. Hf to Hg instead have cc-pwCVTZ-PP and cc-pwCVQZ-PP, with core potentials. The valence is correlated, with any shells just under it, and the rest is frozen. It isn't extrapolated to a complete basis.", "thermal_terms": "An ideal gas at 1 bar, of rigid rotors with PBE0-D3(BJ)'s unscaled harmonic vibrations. The entropy of modes under about 100 cm⁻¹ is damped by Grimme's formula. Only one conformer counts, so entropies and free energies of floppy molecules are rough. All the methods share these terms, and the spin–orbit shift.", "charges_and_bond_orders": "Intrinsic charges and spin populations come from the DFT code's own form of intrinsic atomic orbitals, and bond orders are Wiberg–Mayer indices in similar orbitals.", "spin_orbit_coupling": "Its shift is that of self-consistent two-component PBE0, in a triple-zeta basis with spin–orbit core potentials on heavy atoms. A light degenerate radical has its first-order lowering instead, and a free F, Cl or Br atom has its hydride's shift plus that lowering (an atom's from the DFT code's built-in PBE atom)."}, "check_against_measurements": "This reaction counts as unchecked, as the check had too few cases like it. On 30 measured exchange enthalpies (nearly all the mean, per ligand, of replacing all of a centre's halides, methyls or hydrides with HF or water), ωB97M-V is off by a mean of 5 kJ/mol (11%), and passes the marks that were set beforehand.", "check_of_the_search": "Of 139 random reactions that were searched again, with 2.5 times the effort and other random starts, 0 of 263 species and 2 of 32 saddles came out over 4 kJ/mol lower. The largest fall in a barrier was 41 kJ/mol (13%). The reaction enthalpies moved by a mean of 0.1 kJ/mol (0.04%). That leaves out 1 whose repeat hadn't ended.", "products_less_reactants": {"enthalpy_at_298_K_kJ_per_mol": {"ωB97M-V": -45.8, "PBE0-D3(BJ)": -47.3, "r²SCAN-D4": -59.1, "ωB97M(2)": -43.3, "CCSD(T)": -34.4}, "agreement": "The 5 values agree on its sign. They span 25 kJ/mol, or 54% of ωB97M-V's.", "its_parts_kJ_per_mol": {"ωB97M-V electronic energy": -49.1, "spin–orbit shift": 0.2, "PBE0-D3(BJ) zero-point energy": 5.1, "heating to 298 K": -2.0}, "PBE0-D3(BJ)_entropy_at_298_K_J_per_mol_K": 64, "ωB97M-V_Gibbs_energy_at_1_bar_kJ_per_mol": {"298 K": -65, "500 K": -77, "700 K": -87}, "D3(BJ)_dispersion's_part_of_PBE0's_value_kJ_per_mol": 19.7}, "barrier": {"path": "One step, in the reactant's spin, in which one molecule of the co-reactant binds to the centre, and passes a hydrogen to the leaving ligand's donor atom. No other mechanism was searched, and one may be faster. Any complex of the two reactants isn't calculated here. Where a Lewis acid meets a base such as NH3 or H2O, the barrier from their complex can be higher by 100 kJ/mol or more.", "search": "It's the lowest found in 16 tries with the learned potential OrbMol-v2, refined in PBE0-D3(BJ). Only the potential's own saddle, which lies close by, was followed downhill to both sides.", "check_against_measurements": "This kind of step is unchecked, as the check had no such case. A check on 9 measured activation energies (of β-hydride elimination from alkyls of B, Al and Ga, and of the decay of SiH4, Si2H6 and GeH4) missed its marks, as only 5 gave a saddle in PBE0. With ωB97M-V added for such saddles, 9 of the same cases give one, and ωB97M-V is off by a mean of 10 kJ/mol (6.3%), and most on Si2H6, whose saddle lies under its products. Its changes between like molecules are 83% off, and too few are clear for a verdict.", "from_the_separate_reactants_to_the_saddle_without_tunnelling": {"enthalpy_at_298_K_kJ_per_mol": {"ωB97M-V": 21.0, "PBE0-D3(BJ)": 15.7, "r²SCAN-D4": 0.8, "ωB97M(2)": 26.1, "CCSD(T)": 31.6}, "agreement": "The 5 values leave its sign open, as at least one is within 4 kJ/mol of zero. They span 31 kJ/mol, or 147% of ωB97M-V's.", "its_parts_kJ_per_mol": {"ωB97M-V electronic energy": 26.4, "spin–orbit shift": 0.2, "PBE0-D3(BJ) zero-point energy": -0.7, "heating to 298 K": -5.0}, "PBE0-D3(BJ)_entropy_at_298_K_J_per_mol_K": -146, "ωB97M-V_Gibbs_energy_at_1_bar_kJ_per_mol": {"298 K": 65, "500 K": 95, "700 K": 125}, "D3(BJ)_dispersion's_part_of_PBE0's_value_kJ_per_mol": -6.7}, "saddle_in_PBE0-D3(BJ)": {"imaginary_wavenumber_cm⁻¹": 866, "breaking": [{"bond": "F–H", "length_Å": 1.143, "order": 0.37}, {"bond": "In–C", "length_Å": 2.501, "order": 0.35}], "forming": [{"bond": "C–H", "length_Å": 1.418, "order": 0.4}, {"bond": "In–F", "length_Å": 2.343, "order": 0.2}], "moving_hydrogen's_intrinsic_charge_e": 0.35, "centre's_intrinsic_charge_e": 1.03, "atoms_Å": "In 0.000 0.000 0.000; C 1.630 -0.693 -1.217; H 1.898 -1.689 -0.865; H 2.502 -0.048 -1.101; H 1.372 -0.752 -2.275; C -2.062 -0.546 0.267; H -2.619 0.274 0.723; H -2.111 -1.403 0.939; H -2.542 -0.816 -0.674; C 0.372 1.675 1.820; C 0.669 2.936 1.014; C -0.343 3.178 -0.089; N -0.295 2.162 -1.146; C -1.534 2.150 -1.913; C 0.831 2.402 -2.041; H 0.984 1.716 2.731; H -0.661 1.706 2.184; H 1.682 2.910 0.600; H 0.641 3.821 1.660; H -0.215 4.174 -0.536; H -1.345 3.147 0.347; H -1.483 1.380 -2.684; H -2.373 1.926 -1.256; H -1.710 3.118 -2.401; H 0.723 3.370 -2.549; H 0.884 1.613 -2.789; H 1.766 2.400 -1.485; F 1.063 -0.780 1.937; H 0.855 0.342 1.873"}}, "rates": {"method": "Transition-state theory for this one path, with no tunnelling or recrossing, for a free precursor molecule in 100 Pa of the co-reactant. It's capped where the step or its reverse would outrun the collisions of hard spheres 5 Å across. Where the two bind by over about 90 kJ/mol, most of the precursor can be held as their complex, and reacts more slowly than this. It's the forward rate alone, in the high-pressure limit, so a small molecule at a reactor's pressure can be far slower, and a surface far faster. The rates aren't checked against measurements, and an error of 10 kJ/mol changes one 8-fold at 300 °C. The methods share their entropies, whose error can be tenfold too, and isn't in the spread.", "200 °C": {"log10_of_the_rate_per_s": {"ωB97M-V": 0.0, "PBE0-D3(BJ)": 0.6, "r²SCAN-D4": 2.2, "ωB97M(2)": -0.6, "CCSD(T)": -1.2}, "spread_across_methods_in_powers_of_ten": 3.4, "in_ωB97M-V": {"set_by": "the saddle", "ΔH_kJ_per_mol": 20, "log10_of_the_prefactor_of_exp(−ΔH/RT)_per_s": 2.2}}, "300 °C": {"log10_of_the_rate_per_s": {"ωB97M-V": 0.5, "PBE0-D3(BJ)": 0.9, "r²SCAN-D4": 2.3, "ωB97M(2)": 0.0, "CCSD(T)": -0.5}, "spread_across_methods_in_powers_of_ten": 2.8, "in_ωB97M-V": {"set_by": "the saddle", "ΔH_kJ_per_mol": 20, "log10_of_the_prefactor_of_exp(−ΔH/RT)_per_s": 2.3}}, "400 °C": {"log10_of_the_rate_per_s": {"ωB97M-V": 0.8, "PBE0-D3(BJ)": 1.2, "r²SCAN-D4": 2.4, "ωB97M(2)": 0.4, "CCSD(T)": 0.0}, "spread_across_methods_in_powers_of_ten": 2.4, "in_ωB97M-V": {"set_by": "the saddle", "ΔH_kJ_per_mol": 20, "log10_of_the_prefactor_of_exp(−ΔH/RT)_per_s": 2.3}}}, "species": [{"species": "InMe2(dmp)", "name": "(3-dimethylaminopropyl)dimethylindium (DADI)", "formula": "C7H18InN", "spin": "singlet", "starts_relaxed": {"by the learned potential": 24, "by DFT, until clearly higher": 1}, "in_PBE0-D3(BJ)": {"bonds_to_the_centre": [{"ligand": "Me", "count": 2, "distances_Å": {"In–C": 2.176}, "bond_order": 0.83, "relaxed_force_constant_N_per_m": 178, "ligand's_intrinsic_charge_e": -0.36}, {"ligand": "dmp", "count": 1, "binds": "by 2 of its 2 possible donor atoms", "distances_Å": {"In–C": 2.196, "In–N": 2.426}, "sum_of_those_bonds'_orders": 1.1, "ligand's_intrinsic_charge_e": -0.16}], "angles_degrees": {"C–In–C": [119, 120], "C–In–N": [81, 101]}, "centre's_charge_e": {"intrinsic": 0.88, "Bader": 1.26}, "dipole_moment_D": 3.26, "highest_filled_level_eV": -6.17, "orbital_gap_eV": 5.82, "zero_point_energy_kJ_per_mol": 626.5, "entropy_at_298_K_J_per_mol_K": 488, "strongest_harmonic_infrared_bands_[cm⁻¹,km/mol]": [[716, 55], [3003, 116], [3021, 89], [3042, 55], [3129, 73]], "atoms_Å": "In 0.000 0.000 0.000; C 1.605 -1.017 -1.061; H 1.815 -1.979 -0.589; H 2.527 -0.433 -1.053; H 1.329 -1.215 -2.099; C -2.015 -0.818 -0.120; H -2.750 -0.123 0.290; H -2.079 -1.745 0.453; H -2.291 -1.049 -1.151; C 0.456 1.481 1.556; C 0.700 2.809 0.846; C -0.303 3.053 -0.271; N -0.245 2.022 -1.318; C -1.458 2.028 -2.123; C 0.920 2.203 -2.176; H 1.318 1.201 2.162; H -0.399 1.567 2.233; H 1.715 2.839 0.436; H 0.638 3.665 1.530; H -0.168 4.046 -0.725; H -1.311 3.022 0.152; H -1.403 1.243 -2.878; H -2.323 1.834 -1.489; H -1.597 2.992 -2.632; H 0.873 3.164 -2.706; H 0.964 1.396 -2.907; H 1.834 2.171 -1.586"}}, {"species": "HF", "name": "hydrogen fluoride", "formula": "HF", "smiles": "F", "spin": "singlet"}, {"species": "InMe2F", "name": "fluorodimethylindium", "formula": "C2H6FIn", "spin": "singlet", "starts_relaxed": {"by the learned potential": 16, "by DFT, until clearly higher": 1}, "in_PBE0-D3(BJ)": {"bonds_to_the_centre": [{"ligand": "Me", "count": 2, "distances_Å": {"In–C": 2.132}, "bond_order": 0.86, "relaxed_force_constant_N_per_m": 201, "ligand's_intrinsic_charge_e": -0.29}, {"ligand": "F", "count": 1, "distances_Å": {"In–F": 1.982}, "bond_order": 0.59, "relaxed_force_constant_N_per_m": 281, "ligand's_intrinsic_charge_e": -0.65}], "angles_degrees": {"C–In–C": [145], "C–In–F": [108]}, "centre's_charge_e": {"intrinsic": 1.22, "Bader": 1.43}, "dipole_moment_D": 3.74, "highest_filled_level_eV": -7.77, "orbital_gap_eV": 6.73, "zero_point_energy_kJ_per_mol": 190.4, "entropy_at_298_K_J_per_mol_K": 365, "strongest_harmonic_infrared_bands_[cm⁻¹,km/mol]": [[138, 19], [546, 137], [734, 49], [754, 51], [3064, 16]], "atoms_Å": "In 0.000 0.000 0.000; C 0.707 -2.006 0.143; H 1.796 -1.992 0.094; H 0.393 -2.492 1.064; H 0.333 -2.566 -0.715; C -0.993 1.572 1.041; H -0.437 2.497 0.887; H -1.082 1.368 2.106; H -1.989 1.697 0.615; F 0.437 0.664 -1.816"}}, {"species": "NMe2Pr", "name": "N,N-dimethylpropylamine", "formula": "C5H13N", "smiles": "CCCN(C)C", "spin": "singlet"}], "run_times": ["search over shapes, conformers and spins, with the learned potential OrbMol-v2, 4 runs (2 to 27 atoms): 10 to 131 s each on 4 vCPUs (AMD EPYC).", "PBE0-D3(BJ) relaxations and vibrations, in the DFT code (27 atoms): 184 s on 16 vCPUs (AMD EPYC).", "single points in four functionals, with PBE0's charges and bond orders, in the DFT code, 2 runs (27 to 29 atoms): 122 to 157 s each on 16 vCPUs (AMD EPYC).", "PBE0-D3(BJ) relaxations and vibrations, in the DFT code, 2 runs (2 to 10 atoms): 4 to 49 s each on 4 vCPUs (AMD EPYC).", "single points in four functionals, with PBE0's charges and bond orders, in the DFT code, 2 runs (2 to 10 atoms): 9 to 70 s each on 4 vCPUs (AMD EPYC).", "PBE0-D3(BJ) relaxations and vibrations, in the DFT code (19 atoms): 74 s on 8 vCPUs (AMD EPYC).", "single points in four functionals, with PBE0's charges and bond orders, in the DFT code (19 atoms): 62 s on 8 vCPUs (AMD EPYC).", "PBE0 single points without and with spin–orbit coupling, in the DFT code, 2 runs (27 to 29 atoms): 22 to 28 s each on 8 vCPUs (AMD EPYC).", "CCSD(T) in a triple-zeta basis, and MP2 in a quadruple-zeta one, in the DFT code, 2 runs (27 to 29 atoms): 31 to 39 s each on one H200.", "PBE0 single points without and with spin–orbit coupling, in the DFT code, 3 runs (2 to 19 atoms): 3 to 15 s each on 4 vCPUs (AMD EPYC).", "CCSD(T) in a triple-zeta basis, and MP2 in a quadruple-zeta one, in the DFT code (2 atoms): 3 s on 4 vCPUs (AMD EPYC).", "CCSD(T) in a triple-zeta basis, and MP2 in a quadruple-zeta one, in the DFT code, 2 runs (10 to 19 atoms): 14 to 155 s each on 16 vCPUs (AMD EPYC).", "search for the saddle point, with the learned potential OrbMol-v2 (29 atoms): 533 s on 4 vCPUs (AMD EPYC).", "PBE0-D3(BJ) saddle search and vibrations, in the DFT code (29 atoms): 151 s on 16 vCPUs (AMD EPYC)."]}